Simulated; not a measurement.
{"formula": "LaPd4In8", "space_group": "I4/mmm", "property": "optical response and colour of a metal", "method": {"name": "r²SCAN", "program": "dft", "known_error": "In our tests on 21 metals, its reflectance near 633 nm missed the measured one by 4 percentage points in the median, but by 19 to 28 in copper, TiN and AuAl₂, and in an earlier test by 38 in VN."}, "notes": ["The spectrum is that of independent particles, without local fields or spin–orbit coupling. The free electrons' damping isn't calculated, but taken as 0.1 eV. The transitions between bands are smeared by 0.1 eV, and their lifetimes, which would smooth peaks and dips, are left out.", "A reflectance is a flat surface's at normal incidence, and the colour is that of its mirror reflection in daylight. They and ε are means over polarisations. The film is free-standing and has that mean ε, and the sunlight is AM1.5G. The sphere is far smaller than the wavelength, and a value for a range is a mean over photon energy.", "r²SCAN misplaces the f levels of La, so the transitions from or to them are unreliable.", "The lowest plasmon is taken as the first energy at which ε₁ rises through zero with an ε₂ under 2, or under 5 if that zero is sharp. The strongest peak of energy loss can lie far higher. Over 8 eV ε₁ often grazes zero, so the plasmon can be many eV wide, and another zero could have counted. Its energy hasn't been tested against measurement."], "structure": {"cell": {"a": 9.616, "c": 5.821}, "sites": [["La", "2a", 0, 0, 0], ["Pd", "8f", 0.25, 0.25, 0.25], ["In", "8i", 0.3405, 0, 0], ["In", "8j", 0.2781, 0.5, 0]], "relaxed_in": "r²SCAN", "starting_structure": "a calculated one from the Alexandria database"}, "values": {"unscreened_plasma_energy_of_free_electrons_eV": 4.34, "least_unscreened_plasma_energy_over_polarisations_eV": 4.13, "polarisation_of_plasmon_and_onset": "none, as they are those of the mean ε", "lowest_plasmon_eV": 12.0, "interband_onset_eV": null, "reflectance_percent": {"450 nm": 54, "550 nm": 60, "633 nm": 60, "650 nm": 62}, "permittivity_at_633_nm": {"ε1": -5.7, "ε2": 21}, "interband_ε2": {"0.5 eV": 62, "0.75 eV": 42, "1 eV": 37, "1.25 eV": 33, "1.5 eV": 32, "2 eV": 21, "3 eV": 14, "5 eV": 7.6}, "plasmonic_quality_−ε1/ε2_at_633_nm": 0.27, "colour_CIELAB": {"L*": 81, "a*": -1, "b*": 5, "C*": 5}, "sunlight_absorbed_by_an_opaque_piece_percent": 37, "daylight_through_a_10_nm_film_percent": 22, "width_of_hyperbolic_range_eV": 0.0, "absorption_of_a_small_sphere_in_water_um2_per_um3": {"400 to 700 nm": 16, "700 to 1350 nm": 4.3}, "mean_interband_ε2_from_800_to_2500_nm": 39}, "ground_state": {"method": "r²SCAN", "program": "dft", "energy_above_hull_meV_per_atom": 64, "magnetic_order": "none"}, "notes_on_the_results": {"notes": ["The free electrons' plasma energy is 4.34 eV (4.4 across c and 4.1 along c). With the transitions between bands, the lowest plasmon lies at 12.00 eV, where the mean ε₁ rises through zero and ε₂, with the free electrons' part, is 0.85.", "The mean ε₂ of the transitions between bands is already over 1 at 0.3 eV, the lowest energy that is looked at, so no onset is given. A clear window, in which it stays under 1 just above the plasmon, is looked for only where the plasmon lies under 5 eV.", "The absorption of a small sphere of it in water has no strong, clear peak between 0.5 and 5 eV, but rises to 71 μm² per μm³ by 5 eV. The sphere's plasmon needs ε₁ near −3.5 and a small ε₂.", "From 0.82 eV to 1.48 eV, ε₁ is negative for one polarisation and positive for another. But to count as hyperbolic it has to be larger in size than ε₂ in both, and no such range is 0.05 eV wide. Within that stretch it comes nearest at 0.97 eV, where ε is −15 + 41i across c and 4.2 + 36i along c."]}, "run_times": {"this_property": ["r²SCAN single point with independent-particle optics (13 atoms, 256 k-points, 128-point k-mesh for the optics, 205 bands, k·p interpolation between the k-points): 4.7 min on 4 vCPUs (Intel Xeon)."]}}